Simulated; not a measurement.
{"material": "amorphous Ag₁₁Se₆₀S₂₉", "nominal_atomic_percent": {"Ag": 11.0, "S": 29.0, "Se": 60.0}, "how_its_cells_were_made": "The learned potential PET-MAD-S 1.6 cooled 6 melts of about 100 atoms (starting temperature 800 to 1000 K) at 9.2 to 11 K/ps, under 1 GPa and with its pressure corrected to DFT's, to 45% of their starting temperature, and then to 300 K in a few ps. VASP, in r²SCAN+rVV10 without spin, then relaxed each glass's atoms and volume at 0 K. The melts were cooled under a load, which was chosen to bring six trial glasses near their measured densities. So fast a quench leaves more disorder than a real glass has, and the composition may really crystallise or unmix.", "cell": "Number 4 of 6. One cell's values scatter about the glass's.", "atoms_in_the_cell": {"Ag": 12, "S": 30, "Se": 62}, "structure": {"method": "A learned potential's quench, last relaxed in r²SCAN+rVV10 by our DFT code.", "cubic_cell_side_angstrom": 14.02, "positions_angstrom": {"Ag": [[12.9, 4.39, 7.71], [4.99, 0.12, 11.16], [7.56, 1.7, 11.24], [4.57, 13.82, 4.98], [1.4, 1.8, 9.48], [12.88, 9.78, 12.36], [8.74, 12.49, 2.27], [4.34, 4.92, 9.34], [1.71, 11.36, 3.93], [7.78, 12.29, 13.6], [2.66, 10.69, 12.28], [4.21, 9.93, 0.67]], "S": [[8.52, 8.2, 11.56], [6.04, 10.14, 13.12], [12.71, 4.68, 10.31], [6.51, 5.27, 10.28], [7.64, 6.96, 12.92], [0.39, 10.54, 5.81], [13.64, 7.75, 3.37], [0.22, 5.92, 2.52], [4.19, 2.02, 7.75], [4.39, 6.86, 0.09], [12.0, 10.29, 8.39], [2.89, 12.25, 7.34], [0.98, 2.11, 13.97], [2.22, 0.89, 12.91], [10.99, 2.48, 13.23], [5.84, 3.99, 5.65], [7.97, 10.9, 8.7], [5.07, 1.31, 0.49], [11.81, 12.08, 7.62], [7.43, 10.82, 6.79], [1.62, 1.27, 3.24], [5.63, 11.01, 2.63], [4.99, 10.29, 11.4], [10.27, 0.67, 13.69], [1.21, 7.16, 6.44], [8.51, 12.9, 9.05], [7.49, 3.25, 13.25], [12.57, 5.22, 1.54], [7.84, 7.91, 0.73], [12.41, 6.06, 13.7]], "Se": [[13.11, 6.96, 6.92], [1.26, 13.06, 8.59], [2.09, 2.86, 1.74], [13.62, 13.45, 11.42], [12.61, 11.82, 2.36], [11.42, 13.19, 10.68], [4.6, 8.44, 4.95], [2.94, 13.54, 2.97], [1.04, 8.59, 12.83], [5.37, 13.23, 13.7], [10.01, 6.22, 9.0], [9.45, 6.88, 1.89], [7.67, 10.31, 3.05], [9.57, 0.33, 5.68], [10.72, 11.05, 11.48], [8.24, 7.13, 5.02], [5.1, 5.95, 6.62], [4.38, 3.21, 4.33], [2.04, 5.1, 6.36], [4.44, 10.78, 4.52], [4.6, 6.09, 2.17], [2.92, 1.91, 5.96], [6.96, 2.04, 1.18], [10.22, 3.84, 6.49], [7.48, 3.54, 9.35], [1.56, 12.1, 0.26], [11.51, 8.07, 13.93], [8.33, 5.37, 3.35], [1.96, 4.51, 8.66], [12.0, 7.44, 4.68], [10.12, 11.31, 13.78], [9.81, 4.01, 9.87], [10.37, 8.94, 7.3], [4.78, 8.14, 10.55], [10.51, 7.37, 11.01], [6.71, 13.93, 3.48], [7.84, 1.58, 4.6], [13.56, 0.92, 6.18], [12.99, 1.72, 8.53], [1.86, 10.13, 1.57], [13.26, 2.7, 10.89], [13.17, 12.11, 14.01], [7.4, 6.4, 7.07], [1.2, 6.98, 11.13], [1.58, 9.31, 8.84], [3.26, 2.0, 11.24], [10.18, 0.59, 1.96], [9.47, 10.28, 5.73], [12.37, 0.1, 2.69], [4.74, 12.57, 8.55], [7.41, 13.2, 11.0], [12.85, 11.96, 5.49], [13.48, 3.05, 5.16], [5.72, 0.4, 7.4], [0.93, 11.21, 10.21], [11.22, 3.33, 4.48], [1.52, 5.12, 12.52], [9.44, 4.09, 13.75], [3.86, 5.14, 12.82], [3.1, 7.3, 3.52], [9.78, 1.65, 7.55], [3.91, 8.96, 8.58]]}}, "density": {"method": "The volume that VASP's r²SCAN+rVV10 gave after the learned potential's quench.", "known_error": "It was about 4% under the measured density in 32 chalcogenide glasses and films.", "g_per_cm3": 4.31}, "thermal_conductivity": {"method": "Calculated by the harmonic theory of Allen and Feldman, in r²SCAN+rVV10 without spin, by our plane-wave PAW DFT code. That relaxed the cell's atoms again at its volume, to 0.003 eV/Å, and found its force constants by perturbation theory, at 420 eV and Γ. They were interpolated to 4×4×4 wavevectors. The long-ranged forces of the Born charges are left out in this cell, where the filled and empty levels at that k-point, which may be a defect's, lie within 0.5 eV, and the levels there are smeared by 0.05 eV. A mode's diffusivity sums its couplings to the others by the heat flux, and we gave that sum's delta function a Gaussian's standard deviation of 0.36 meV, which is four spacings of the lower half of the modes. The modes have Bose–Einstein statistics, and the structure is frozen at every temperature. Anharmonicity, the long free paths of sound waves, any electrons' heat and a film's interfaces are left out.", "known_error": "It usually reads low, and it failed its check on changes. For about 35 chalcogenide glasses and films at room temperature, it gave a median of about 0.75 of the measured value, and 0.6 to 1.15 for eight in ten. Most bulk selenides read about 0.7, as did Ge₂Sb₂Te₅, the best-measured film, while one laboratory's films and two Te-rich glasses mostly read high. It followed the changes among bulk Ge–Ga–Se glasses, but among like tellurides it did worse than assuming none. Other temperatures are unchecked, and many such glasses soften or crystallise below 600 K.", "cautions": ["Some of these results are doubtful; see the notes after them."], "at_300_k_w_per_m_k": 0.153, "along_x_y_and_z_at_300_k_w_per_m_k": [0.155, 0.145, 0.16], "by_temperature_w_per_m_k": {"100 K": 0.142, "150 K": 0.148, "200 K": 0.151, "250 K": 0.152, "300 K": 0.153, "400 K": 0.154, "500 K": 0.154, "600 K": 0.155}, "notes_on_the_results": {"cautions": ["In this cell, some interpolated modes away from Γ are imaginary, and are left out."]}}, "run_times": ["r²SCAN+rVV10 relaxation, perturbation theory and Allen–Feldman sums in our DFT code (104 atoms): 3,229 s on 16 vCPUs (AMD EPYC)."]}